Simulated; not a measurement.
{"formula": "NbSbO4", "space_group": "Pnna", "property": "phonon spectrum", "method": {"name": "harmonic phonons by finite displacements in r²SCAN", "program": "Our DFT code for the forces and phonopy 4.13 for the interpolation, with our own scripts for the force constants and sums", "known_error": "In our tests of r²SCAN, 11 of 136 crystals with a measured structure had an imaginary mode, and in 7 crystals whose lowest mode was at 20i to 73i cm⁻¹, VASP's lay within 9 cm⁻¹ of it."}, "notes": ["The force constants are from frozen waves at 10 distinct wavevectors, on a superlattice that is at least 14 Å across.", "The LO–TO splitting is from Born charges and ε∞ found by perturbation theory in our DFT code with r²SCAN.", "The zone's boundary is listed only where a wave doubles the cell.", "The dispersion's lines are in the reciprocal axes of the conventional cell, and run from Γ up to the wave that doubles the primitive cell. A point with * is interpolated, which is least sure for the lowest branches, and can make a real mode imaginary. At ζ = 0 the longitudinal modes have their shift for that direction.", "A negative frequency is an imaginary one.", "Wavevectors q are in the reciprocal axes of the conventional cell.", "The values leave out spin–orbit coupling.", "The remaining notes are on the crystal's structure and ground state.", "The gap in r²SCAN is typically 20 to 30% too narrow, by our tests."], "caution": "Some of these results are doubtful; see the notes after them.", "values": {"has_imaginary_modes": true, "most_imaginary_frequency_cm-1": -39, "most_imaginary_at": "Γ", "highest_frequency_cm-1": 917, "optical_frequencies_at_gamma_cm-1": [-39, 44, 72, 77, 86, 86, 91, 98, 103, 113, 120, 124, 135, 154, 159, 161, 181, 188, 191, 193, 205, 214, 214, 220, 225, 230, 244, 265, 266, 266, 268, 270, 292, 298, 298, 309, 329, 350, 355, 359, 360, 370, 377, 388, 394, 397, 406, 423, 425, 427, 434, 442, 503, 518, 528, 547, 592, 606, 608, 612, 620, 623, 695, 701, 718, 729, 765, 916, 917], "frequencies_at_zone_boundary_cm-1": {"q = (0, 1/2, 0)": [15, 15, 38, 38, 69, 69, 77, 77, 85, 85, 102, 102, 119, 119, 149, 149, 163, 163, 186, 186, 188, 188, 200, 200, 208, 208, 223, 223, 256, 256, 257, 257, 265, 265, 293, 293, 307, 307, 320, 320, 354, 354, 369, 369, 380, 380, 396, 396, 409, 409, 423, 423, 438, 438, 466, 466, 536, 536, 607, 607, 610, 610, 618, 618, 679, 679, 718, 718, 761, 761, 917, 917], "q = (1/2, 0, 0)": [43, 43, 75, 75, 85, 85, 112, 112, 124, 124, 132, 132, 135, 135, 158, 158, 175, 175, 179, 179, 186, 186, 208, 208, 234, 234, 235, 235, 248, 248, 256, 256, 279, 279, 286, 286, 303, 303, 338, 338, 339, 339, 352, 352, 355, 355, 368, 368, 395, 395, 418, 418, 452, 452, 500, 500, 538, 538, 564, 564, 639, 639, 656, 656, 666, 666, 685, 685, 868, 868, 881, 881], "q = (0, 1/2, 1/2)": [51, 51, 70, 70, 75, 75, 105, 105, 107, 107, 118, 118, 126, 126, 143, 143, 145, 145, 196, 196, 214, 214, 217, 217, 243, 243, 248, 248, 255, 255, 257, 257, 270, 270, 277, 277, 278, 278, 310, 310, 331, 331, 350, 350, 369, 369, 387, 387, 396, 396, 430, 430, 443, 443, 444, 444, 517, 517, 594, 594, 610, 610, 666, 666, 689, 689, 696, 696, 873, 873, 874, 874], "q = (1/2, 0, 1/2)": [55, 55, 59, 59, 86, 86, 92, 92, 115, 115, 120, 120, 136, 136, 145, 145, 161, 161, 180, 180, 191, 191, 206, 206, 230, 230, 230, 230, 252, 252, 276, 276, 289, 289, 293, 293, 309, 309, 327, 327, 348, 348, 361, 361, 363, 363, 388, 388, 402, 402, 420, 420, 454, 454, 458, 458, 517, 517, 558, 558, 583, 583, 599, 599, 675, 675, 679, 679, 875, 875, 882, 882], "q = (0, 0, 1/2)": [58, 58, 69, 69, 79, 79, 86, 86, 98, 98, 119, 119, 121, 121, 144, 144, 171, 171, 180, 180, 210, 210, 222, 222, 244, 244, 246, 246, 252, 252, 253, 253, 274, 274, 281, 281, 284, 284, 312, 312, 329, 329, 355, 355, 373, 373, 382, 382, 392, 392, 431, 431, 438, 438, 454, 454, 511, 511, 594, 594, 611, 611, 666, 666, 688, 688, 697, 697, 866, 866, 882, 882], "q = (1/2, 1/2, 1/2)": [59, 59, 63, 63, 74, 74, 106, 106, 124, 124, 128, 128, 136, 136, 139, 139, 146, 146, 172, 172, 196, 196, 212, 212, 231, 231, 234, 234, 253, 253, 270, 270, 284, 284, 295, 295, 317, 317, 321, 321, 342, 342, 359, 359, 364, 364, 384, 384, 412, 412, 416, 416, 439, 439, 464, 464, 527, 527, 556, 556, 589, 589, 600, 600, 661, 661, 688, 688, 878, 878, 879, 879], "q = (1/2, 1/2, 0)": [72, 72, 72, 72, 89, 89, 89, 89, 124, 124, 124, 124, 155, 155, 155, 155, 173, 173, 173, 173, 192, 192, 192, 192, 238, 238, 238, 238, 254, 254, 254, 254, 279, 279, 279, 279, 319, 319, 319, 319, 349, 349, 349, 349, 361, 361, 361, 361, 407, 407, 407, 407, 473, 473, 473, 473, 553, 553, 553, 553, 646, 646, 646, 646, 678, 678, 678, 678, 875, 875, 875, 875]}, "dispersion_cm-1": {"(ζ, 0, 0)": {"ζ = 0": [-39, 0, 0, 0, 44, 72, 77, 86, 86, 91, 100, 103, 113, 120, 124, 135, 159, 161, 163, 181, 188, 191, 196, 205, 214, 214, 220, 225, 230, 244, 266, 266, 268, 270, 272, 292, 298, 309, 329, 350, 355, 359, 360, 364, 370, 377, 394, 397, 406, 423, 425, 427, 434, 442, 474, 503, 518, 528, 547, 592, 606, 612, 620, 623, 685, 701, 718, 729, 765, 811, 916, 917], "ζ = 1/4*": [12, 31, 49, 53, 71, 86, 100, 102, 105, 111, 115, 122, 131, 131, 132, 138, 158, 166, 175, 175, 181, 185, 202, 204, 213, 218, 224, 226, 250, 260, 262, 262, 274, 283, 295, 297, 300, 312, 313, 342, 342, 345, 348, 357, 358, 373, 384, 394, 401, 404, 417, 423, 444, 448, 493, 501, 525, 537, 573, 577, 579, 615, 637, 642, 684, 701, 701, 739, 779, 834, 907, 913], "ζ = 1/2": [43, 43, 75, 75, 85, 85, 112, 112, 124, 124, 132, 132, 135, 135, 158, 158, 175, 175, 179, 179, 186, 186, 208, 208, 234, 234, 235, 235, 248, 248, 256, 256, 279, 279, 286, 286, 303, 303, 338, 338, 339, 339, 352, 352, 355, 355, 368, 368, 395, 395, 418, 418, 452, 452, 500, 500, 538, 538, 564, 564, 639, 639, 656, 656, 666, 666, 685, 685, 868, 868, 881, 881]}, "(0, ζ, 0)": {"ζ = 0": [0, 0, 0, 14, 44, 72, 86, 86, 91, 93, 98, 103, 120, 124, 135, 154, 159, 161, 181, 188, 191, 193, 199, 205, 214, 220, 225, 227, 230, 244, 265, 266, 266, 268, 292, 293, 298, 309, 319, 329, 355, 359, 360, 370, 377, 388, 394, 397, 406, 412, 423, 425, 427, 434, 442, 503, 528, 547, 592, 606, 608, 612, 620, 623, 670, 695, 701, 729, 756, 765, 916, 917], "ζ = 1/4*": [10, 15, 21, 40, 45, 72, 80, 83, 83, 96, 96, 114, 119, 120, 130, 159, 162, 167, 172, 187, 190, 196, 198, 206, 209, 210, 224, 225, 245, 246, 263, 265, 265, 266, 292, 293, 300, 313, 315, 327, 353, 358, 363, 373, 374, 386, 394, 397, 407, 411, 422, 426, 436, 439, 441, 492, 530, 543, 597, 609, 610, 611, 616, 622, 672, 688, 709, 726, 758, 764, 917, 917], "ζ = 1/2": [15, 15, 38, 38, 69, 69, 77, 77, 85, 85, 102, 102, 119, 119, 149, 149, 163, 163, 186, 186, 188, 188, 200, 200, 208, 208, 223, 223, 256, 256, 257, 257, 265, 265, 293, 293, 307, 307, 320, 320, 354, 354, 369, 369, 380, 380, 396, 396, 409, 409, 423, 423, 438, 438, 466, 466, 536, 536, 607, 607, 610, 610, 618, 618, 679, 679, 718, 718, 761, 761, 917, 917]}, "(0, 0, ζ)": {"ζ = 0": [-39, 0, 0, 0, 44, 72, 77, 86, 86, 91, 98, 103, 113, 120, 124, 135, 154, 161, 181, 188, 191, 193, 201, 205, 214, 220, 225, 230, 244, 253, 265, 266, 266, 268, 270, 292, 298, 298, 314, 329, 350, 355, 359, 370, 377, 383, 388, 394, 397, 406, 425, 427, 427, 434, 442, 503, 518, 547, 592, 606, 608, 612, 620, 622, 695, 701, 718, 729, 765, 818, 916, 917], "ζ = 1/4*": [23, 43, 49, 67, 68, 75, 84, 86, 89, 92, 100, 111, 113, 124, 125, 151, 152, 173, 180, 187, 200, 210, 211, 217, 222, 222, 226, 230, 247, 259, 259, 268, 271, 275, 282, 284, 295, 303, 303, 305, 332, 355, 358, 365, 373, 380, 380, 386, 389, 406, 429, 431, 435, 438, 438, 486, 513, 520, 594, 596, 603, 617, 625, 653, 696, 706, 707, 736, 776, 839, 907, 911], "ζ = 1/2": [58, 58, 69, 69, 79, 79, 86, 86, 98, 98, 119, 119, 121, 121, 144, 144, 171, 171, 180, 180, 210, 210, 222, 222, 244, 244, 246, 246, 252, 252, 253, 253, 274, 274, 281, 281, 284, 284, 312, 312, 329, 329, 355, 355, 373, 373, 382, 382, 392, 392, 431, 431, 438, 438, 454, 454, 511, 511, 594, 594, 611, 611, 666, 666, 688, 688, 697, 697, 866, 866, 882, 882]}}, "density_of_states": {"bin_width_cm-1": 50, "percent_of_modes": [1, 9, 11, 9, 10, 11, 8, 9, 7, 3, 3, 4, 4, 4, 2, 0, 1, 3, 1], "percent_imaginary": "<0.1"}, "mean_frequency_cm-1": null, "zero_point_energy_meV_per_atom": null, "vibrational_entropy_J_per_K_mol_atoms": null, "isochoric_heat_capacity_J_per_K_mol_atoms": null}, "structure": {"cell": {"a": 5.585, "b": 11.889, "c": 4.994}, "sites": [["Nb", "4d", 0.1358, 0.25, 0.25], ["Sb", "4c", 0.25, 0, 0.6929], ["O", "8e", 0.0792, 0.0949, 0.4175], ["O", "8e", 0.1537, 0.6991, 0.5078]], "relaxed_in": "r²SCAN", "starting_structure": "a calculated one from the Materials Project"}, "ground_state": {"method": "r²SCAN", "program": "our DFT code", "energy_above_hull_meV_per_atom": 0, "magnetic_order": "none"}, "notes_on_the_results": {"notes": ["There are imaginary modes at 1 of the 10 wavevectors that were calculated. The lowest calculated mode is 39i cm⁻¹ at Γ. It has 48% of its kinetic energy on Sb and 47% on O. O moves furthest. So the crystal would distort at 0 K, unless zero-point motion prevents it. Heat can make such a structure stable, which harmonic phonons can't show.", "The optical frequencies at Γ are without the shift of the longitudinal modes, which takes none above the highest.", "The sums over the modes don't count as values, since they need every mode to be real. With every imaginary mode taken as a real one of the same size, the sums over the zone give a mean frequency of 343 cm⁻¹, a zero-point energy of 63.8 meV per atom, and at 298 K an entropy of 21.5 and a heat capacity of 19.4 J/(K·mol of atoms). The lowest gap in the spectrum runs from 503 to 510 cm⁻¹."]}, "run_times": {"this_property": ["Our DFT code, r²SCAN single point (24 atoms, 64 k-points): 25 s on 4 vCPUs (AMD EPYC).", "Our DFT code, r²SCAN single point, 87 runs: from 14 s (24 atoms, 64 k-points) to 40 s (48 atoms, 32 k-points) on 16 vCPUs (AMD EPYC), summing to 42 min.", "Our DFT code, r²SCAN single point, 36 runs (96 atoms, 16 k-points): 31 s to 2.9 min each on 16 vCPUs, summing to 44 min.", "Our DFT code, r²SCAN DFPT permittivity and Born charges with their ground state (24 atoms, 24 k-points, further k-points of its own for the field's response): 28 s on 16 vCPUs (AMD EPYC).", "phonopy, phonon spectrum and thermal properties from given force constants (24 atoms): 12 s on 4 vCPUs (Intel Xeon).", "phonopy, phonon density of states from given force constants (24 atoms): 2 s on 4 vCPUs (Intel Xeon).", "phonopy, phonon dispersion from given force constants (24 atoms): 2 s on 4 vCPUs (Intel Xeon).", "Together these used 23 vCPU-hours."]}}